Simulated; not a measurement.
{"formula": "KCaUCl6", "space_group": "P-31c", "property": "refractive index and optical absorption", "method": {"name": "r²SCAN+U by independent particles, moved to HSE06's gap, without excitons, local fields, phonons or spin–orbit coupling", "program": "dft", "known_error": "We have no test on magnets, and in our tests on 54 other crystals with direct gaps over 1.2 eV, it missed the refractive index measured below the gap by 3% on average."}, "notes": ["In a magnet one shift for all transitions is crude, and those within an ion's own shell, which colour many such crystals, are missing. With uranium, spin–orbit coupling could lower the edge by anything from almost nothing to about 1.2 eV, and no value from this spectrum is corrected for that. If p, d or f levels of uranium form a band edge, spin–orbit coupling mixes them, which can brighten a weak or forbidden transition, though not one that parity forbids. r²SCAN+U misplaces the f levels of uranium, so the transitions from or to them are unreliable.", "Spin–orbit coupling, which is left out, splits a partly filled f shell, and may change the gap and this spectrum markedly.", "The onsets share the error of HSE06's gap. We have no test on such magnets, and in our tests on four magnetic dioxides of actinides HSE06 missed the measured gap by 0.3 eV on average.", "The remaining notes are on the crystal's structure and ground state.", "The ground state's moments on uranium are the spins alone, without the orbital moments that spin–orbit coupling brings. The real moments on uranium, and their order, may be quite different, or they may vanish.", "In our tests on UO₂, CeO₂ and CeF₃, the gap in r²SCAN+U was about 1 to 3 eV too narrow (against the measured gaps in Chen and Kaltsoyannis, J. Phys. Chem. C 126, 11426, 2022; Lukens et al., Chemical Science, 2023; and Itoh et al., Journal of Luminescence, 2009).", "With spin–orbit coupling a gap in r²SCAN+U is usually too narrow, so it needn't be nearer the real one than the gap without.", "r²SCAN+U can choose the wrong magnetic order, or give one to a crystal that really has none."], "caution": "The crystal's structure or ground state is in some doubt; see the notes after the results.", "structure": {"cell": {"a": 7.222, "c": 13.157}, "sites": [["K", "2b", 0, 0, 0], ["Ca", "2c", "1/3", "2/3", 0.25], ["U", "2d", "2/3", "1/3", 0.25], ["Cl", "12i", 0.0039, 0.3667, 0.1343]], "relaxed_in": "r²SCAN+U (U = 1 eV on uranium)", "starting_structure": "a calculated one from the Alexandria database"}, "values": {"refractive_index_at_long_wavelengths": 1.65, "electronic_permittivity": 2.72, "refractive_index_at_589_nm": 1.68, "refractive_index_at_589_nm_by_polarisation": {"across c": 1.69, "along c": 1.66}, "birefringence_at_long_wavelengths": 0.027, "birefringence_at_589_nm": 0.032, "abbe_number": 24, "onset_of_direct_absorption_at_1_per_μm_eV": 3.33, "onset_above_band_gap_eV": 0.0, "onset_of_direct_absorption_at_10_per_μm_eV": 3.67, "direct_absorption_at_589_nm_per_μm": 0, "efficiency_of_an_ideal_solar_cell_0.5_μm_thick_by_direct_absorption_percent": 1.8}, "ground_state": {"method": "r²SCAN+U", "program": "dft", "energy_above_hull_meV_per_atom": 33, "magnetic_order": "ferromagnetic", "kind_of_order_is_decided_in_this_method": false}, "notes_on_the_results": {"notes": ["Every transition is moved up by 0.79 eV, which makes the least direct gap 3.33 eV, as in HSE06. That is also its band gap.", "The transition across r²SCAN+U's least direct gap, at M, is weak: its Kane energy 2|p|²/m is 0.11 eV, as a mean over polarisations (0.13 across c and 0.07 along c). That is summed over the 6 transitions within about 0.03 eV of the lowest. No transition at that point up to 3.0 eV higher has a mean Kane energy of 1 eV.", "Up to 10 eV, the mean ε₂, smoothed by 0.1 eV, has peaks of 1.1 at 3.8 eV, 3.2 at 7.8 eV and 3.2 at 8.6 eV.", "The remaining notes are on the crystal's structure and ground state.", "The magnetic order is undecided, since the lowest states are too close to rank with confidence. The spins lie 7.2 Å or more apart and hardly couple, so they would be paramagnetic at all but the lowest temperatures."]}, "run_times": {"this_property": ["HSE06 single point with band energies (18 atoms, 18 k-points, bands at 3 k-points, spin-polarised): 5.7 min on 16 vCPUs (Intel Xeon).", "HSE06 single point with band energies (18 atoms, 18 k-points, bands at 3 k-points, spin-polarised): 3.9 min on 32 vCPUs (Intel Xeon).", "PBEsol+U single point, 7 runs (18 atoms, 2×2×2 k-mesh, spin-polarised): 16 s to 7.2 min each on 4 vCPUs (Intel Xeon), summing to 27 min.", "PBEsol+U search for the lowest filling of the orbitals (18 atoms, 2×2×2 k-mesh, spin-polarised, light settings): 8.4 min on 4 vCPUs (Intel Xeon).", "r²SCAN+U single point with independent-particle optics, 2 runs (18 atoms, 75 k-points, spin-polarised): 20 s (1 k-point for the optics, 76 empty bands) and 15 min (136 empty bands, k·p interpolation between the k-points) on 16 vCPUs.", "Together these used 10 vCPU-hours."]}}